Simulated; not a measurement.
{"material": "amorphous Ti₅₆Nb₄₄ oxide", "nominal_atomic_percent": {"Nb": 13.66, "O": 68.94, "Ti": 17.39}, "how_its_cells_were_made": "The learned potential PET-MAD-S 1.6 cooled 6 melts of about 102 atoms (starting temperature 3300 to 3800 K) at 73 to 84 K/ps, with its pressure corrected to DFT's, to 45% of their starting temperature, and then to 300 K in a few ps. VASP, in r²SCAN+rVV10 without spin, then relaxed each glass's atoms and volume at 0 K. Springs kept the hot anions from pairing. So fast a quench leaves more disorder than a real glass has, and the composition may really crystallise or unmix.", "cell": "Number 1 of 6. One cell's values scatter about the glass's.", "atoms_in_the_cell": {"Nb": 14, "O": 69, "Ti": 17}, "structure": {"method": "A learned potential's quench, last relaxed in r²SCAN+rVV10 by our DFT code.", "cubic_cell_side_angstrom": 10.914, "positions_angstrom": {"Nb": [[1.82, 5.1, 9.0], [1.2, 8.11, 6.75], [2.47, 1.13, 10.15], [9.94, 10.01, 4.24], [5.63, 7.66, 7.34], [3.61, 2.35, 7.15], [2.58, 10.27, 2.42], [5.19, 3.36, 0.73], [4.65, 9.93, 4.8], [8.27, 6.23, 8.57], [5.1, 8.05, 2.28], [8.6, 7.23, 3.06], [8.97, 4.4, 5.48], [6.24, 2.83, 5.49]], "O": [[6.87, 9.38, 7.2], [6.85, 7.15, 2.54], [2.31, 7.25, 5.54], [10.53, 1.79, 6.5], [0.68, 1.6, 10.63], [4.79, 9.1, 8.43], [9.15, 8.17, 8.13], [0.99, 2.39, 3.25], [4.72, 8.27, 5.82], [5.68, 5.01, 0.12], [0.36, 0.24, 4.96], [9.86, 6.73, 1.61], [9.41, 6.2, 9.95], [0.75, 9.81, 2.99], [3.82, 3.51, 1.98], [3.76, 2.39, 10.56], [6.71, 1.52, 4.2], [6.91, 4.41, 4.95], [7.31, 7.02, 6.62], [5.92, 9.42, 3.61], [4.59, 6.27, 8.05], [5.44, 7.81, 0.38], [7.41, 4.56, 8.79], [9.06, 2.28, 8.98], [4.22, 0.99, 8.42], [1.28, 6.34, 7.73], [2.44, 0.72, 1.27], [8.09, 2.77, 6.51], [6.57, 2.99, 1.93], [3.47, 8.65, 3.56], [6.49, 2.27, 10.29], [8.87, 1.61, 0.75], [9.3, 0.58, 3.42], [4.11, 6.54, 2.56], [6.65, 7.11, 9.14], [5.65, 2.88, 7.47], [8.41, 8.51, 4.58], [4.33, 9.72, 1.41], [9.53, 4.02, 0.6], [3.46, 7.7, 9.97], [1.0, 7.15, 3.1], [1.83, 1.43, 8.33], [3.5, 0.21, 3.84], [5.85, 10.59, 10.07], [9.51, 8.94, 2.56], [2.02, 9.81, 6.62], [7.27, 0.84, 8.06], [3.36, 5.16, 10.1], [1.14, 6.54, 10.43], [2.03, 8.66, 1.22], [2.4, 4.93, 3.98], [2.84, 10.16, 10.08], [10.68, 3.82, 5.22], [0.87, 8.69, 8.65], [2.4, 1.56, 5.93], [8.96, 2.93, 3.73], [7.01, 0.27, 1.7], [0.42, 4.12, 9.7], [10.83, 8.93, 0.03], [5.15, 0.21, 6.18], [9.03, 5.87, 4.2], [2.77, 3.85, 7.82], [1.1, 4.69, 1.49], [10.35, 10.84, 8.23], [9.24, 5.38, 7.03], [8.88, 10.54, 6.01], [8.54, 10.12, 10.2], [4.38, 2.97, 5.43], [10.58, 8.5, 5.81]], "Ti": [[10.64, 5.4, 0.43], [4.8, 6.32, 9.94], [1.16, 0.58, 6.79], [8.38, 8.7, 6.48], [9.13, 1.04, 7.35], [7.46, 0.53, 0.04], [2.57, 6.75, 3.8], [10.03, 2.55, 10.54], [5.68, 10.77, 8.05], [10.58, 2.1, 4.38], [4.57, 9.32, 10.44], [7.77, 1.79, 2.7], [7.14, 2.79, 8.65], [0.26, 8.3, 1.84], [1.71, 8.28, 10.25], [9.93, 9.39, 9.36], [2.1, 3.78, 2.66]]}}, "density": {"method": "The volume that VASP's r²SCAN+rVV10 gave after the learned potential's quench.", "known_error": "It was 4% from the measured density (root mean square) in 45 oxide glasses and dense films.", "g_per_cm3": 4.11}, "thermal_conductivity": {"method": "Calculated by the harmonic theory of Allen and Feldman, in r²SCAN+rVV10 without spin, by our plane-wave PAW DFT code. That relaxed the cell's atoms again at its volume, to 0.003 eV/Å, and found its force constants by perturbation theory, at 500 eV and Γ. They were interpolated to 4×4×4 wavevectors, with the long-ranged forces of the Born charges. A mode's diffusivity sums its couplings to the others by the heat flux, and we gave that sum's delta function a Gaussian's standard deviation of 1.2 meV, which is four spacings of the lower half of the modes. The modes have Bose–Einstein statistics, and the structure is frozen at every temperature. Anharmonicity, the long free paths of sound waves, any electrons' heat and a film's interfaces are left out.", "known_error": "It usually reads low, and it failed its check on films. For about 55 bulk oxide glasses at room temperature, it gave a median 0.8 of the measured value, and 0.65 to 1.1 for eight in ten. About a quarter of those were measured as diffusivities, which we multiplied by our own heat capacities. For 19 oxide and nitride films the median was 0.8 too, but that range was 0.5 to 1.6, and it predicted the changes between one laboratory's films no better than assuming none. In–Zn and In–Ga–Zn oxides read 0.45 to 0.75, and no oxide of Hf or Zr could be checked. Other temperatures are nearly unchecked, and the cold values can be much lower still, as Si₃N₄'s was at 100 K.", "at_300_k_w_per_m_k": 0.897, "along_x_y_and_z_at_300_k_w_per_m_k": [0.902, 0.847, 0.941], "by_temperature_w_per_m_k": {"100 K": 0.436, "150 K": 0.613, "200 K": 0.739, "250 K": 0.83, "300 K": 0.897, "400 K": 0.982, "500 K": 1.03, "600 K": 1.06}}, "dielectric_response": {"method": "Perturbation theory in r²SCAN+rVV10 by our DFT code, on a shifted 2×2×2 mesh, with the ions' part from the harmonic modes at Γ. One soft mode can dominate that part in a cell.", "known_error": "These weren't themselves checked against measurements. In 356 oxide cells both constants were a median 2% above those of a method in VASP, whose static constant erred by about 25% against measured oxides. That one was 1.6 to 1.8 times too high for five of nine films with much La or Zr, and only 0.4 to 0.6 of the four highest measured constants, those of Nb₂O₅, SrTa₂O₆, LaLuO₃ and a bismuth borate.", "electronic_dielectric_constant": 4.97, "static_dielectric_constant": 23.3, "mean_born_charges_e": {"Nb": 6.15, "O": -2.57, "Ti": 5.37}}, "run_times": ["r²SCAN+rVV10 relaxation, perturbation theory with a field and Allen–Feldman sums in our DFT code (100 atoms): 693 s on 16 vCPUs (AMD EPYC)."]}